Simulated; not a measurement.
{"formula": "KH3Se2O8", "space_group": "P2_1/c", "property": "point defect", "of": {"defect": "interstitial H"}, "method": {"name": "DD-RSH-CAM supercell at one k-point, with the atoms held where r²SCAN left them after a search in PBEsol, and corrected for its size", "program": "VASP 6.6.1, with our DFT code for the band gap and the permittivities, and pydefect 0.10.1 for the correction"}, "notes": ["Charges from +1 to −1 were calculated, in a supercell of 112 atoms whose images lie 9.4 Å apart. There, at one mean-value k-point, away from Γ, VASP relaxed eleven defect structures with PBEsol, and then, with r²SCAN, the best at each charge that the defect held. A relaxation stops, often at its first step in the second functional, once it is predicted to gain under 4 meV more in the first or 8 meV in the second, and that gain is counted. One that runs out of steps may have up to 50 meV left. The size correction (after Kumagai and Oba) uses a static permittivity of 4.6 to 5.8 by axis.", "VASP then ran DD-RSH-CAM on four of the defect's structures and on the perfect cell, with the atoms held. Those are the states that were stable in r²SCAN or might become so, and the hybrid hasn't tested any other charge. The valence-band top is the perfect cell's highest level, moved by r²SCAN's step from its k-point to the true top, and the gap of 9.3 eV is DD-RSH-CAM's by our DFT code. DD-RSH-CAM's share of exact exchange falls from 100% at short range to 42% at long range, which is the inverse of the crystal's electronic permittivity, and is half way between at 0.4 Å.", "Only its likeliest places were calculated, so a lower one may have been missed. Only the nearest neighbours are listed, so longer bonds may be left out.", "In our tests on nine oxides of Zn, Cd or main-group metals, DD-RSH-CAM's gap was always wider than the measured one, by 0.7 eV on average. So this gap may be too wide, and levels may lie nearer one edge or both than is given.", "The remaining notes are on the crystal's structure and ground state.", "The gap in r²SCAN is typically 20 to 30% too narrow, by our tests."], "caution": "Some of these results are doubtful; see the notes after them.", "structure": {"cell": {"a": 7.87, "b": 11.998, "c": 8.688, "beta": 111.07}, "sites": [["K", "4e", 0.1343, 0.2473, 0.0471], ["H", "4e", 0.2288, 0.5744, 0.4996], ["H", "4e", 0.2602, 0.6254, 0.8465], ["H", "4e", 0.3504, 0.571, 0.2029], ["Se", "4e", 0.0564, 0.4996, 0.2549], ["Se", "4e", 0.4315, 0.7163, 0.0763], ["O", "4e", 0.0485, 0.62, 0.7645], ["O", "4e", 0.0697, 0.1095, 0.278], ["O", "4e", 0.192, 0.0041, 0.649], ["O", "4e", 0.1933, 0.4964, 0.4625], ["O", "4e", 0.2497, 0.7098, 0.5442], ["O", "4e", 0.3782, 0.2206, 0.8802], ["O", "4e", 0.3975, 0.6345, 0.9066], ["O", "4e", 0.46, 0.626, 0.2347]], "relaxed_in": "r²SCAN", "starting_structure": "a measured one from the Crystallography Open Database"}, "values": {"host_band_gap_eV": 9.34, "stable_charges": [1, -1], "transition_levels": [{"charges": "+1/-1", "above_valence_band_eV": 5.13, "below_conduction_band_eV": 4.21}]}, "ground_state": {"method": "r²SCAN", "program": "our DFT code", "energy_above_hull_meV_per_atom": 2, "magnetic_order": "none"}, "notes_on_the_results": {"notes": ["As the Fermi level rises through the gap, the defect's charge goes from +1 to −1. (+1/−1) lies 5.13 eV above the valence-band top and 4.21 eV below the conduction-band bottom. It takes more than one electron at once (negative U), and there the charge 0 lies 0.86 eV higher.", "Counting from the valence-band top, the study from r²SCAN's energies, in HSE06's gap of 5.8 eV, has (+1/0) unsettled at 2.47 eV; (0/−1) at 2.94 eV. That puts (0/−1) 2.89 eV below HSE06's conduction-band bottom. That study's energy at a charge of 0 isn't plain r²SCAN's, whose self-interaction tends to spread a carrier. The trapped hole's energy is taken from its orbital, as calculated in the same structure without that carrier.", "At a charge of +1, it has 1 O at 1.00 Å. At a charge of −1, it has 1 O at 0.97 Å, and one O atom has moved 1.2 Å towards it.", "At a charge of −1, DD-RSH-CAM leaves a force of 2.8 eV/Å, net of any in the perfect cell, on an atom, so that state might gain up to some tenths of an eV by relaxing. With self-interaction taken out, the study in r²SCAN traps a hole 2.94 eV from the valence-band top, at a charge of 0. Methods can differ by half an eV or more on such a carrier, even on one structure."], "on_the_method": {"known_error": "This sort of defect wasn't checked systematically, but donors' levels deeper than 0.1 eV were 0.4 eV from measured ones on average, and anion vacancies' 0.2 eV."}}, "run_times": {"this_property": ["Our DFT code, r²SCAN DFPT permittivity and Born charges with their ground state (56 atoms, 12 k-points, further k-points of its own for the field's response): 83 s on 16 vCPUs (Intel Xeon).", "Our DFT code, RPA@r²SCAN dielectric matrix at one q-point with its ground state (56 atoms, 1 k-point, 3,194 empty bands, 100 eV screening cutoff): 5.7 min on 16 vCPUs (Intel Xeon).", "Our DFT code, DD-RSH-CAM single point (56 atoms, 8 k-points): 4.3 min on 32 vCPUs (Intel Xeon).", "Our DFT code, DD-RSH-CAM's screened stand-in single point with band energies (56 atoms, 8 k-points, bands at 1 k-point): 5.0 min on 32 vCPUs (Intel Xeon).", "Our DFT code, r²SCAN single point (56 atoms, 12 k-points): 16 s on 16 vCPUs (Intel Xeon).", "Our DFT code, HSE06 single point with band energies (56 atoms, 8 k-points, bands at 1 k-point): 4.1 min on 32 vCPUs (Intel Xeon).", "Our DFT code, r²SCAN single point with band energies (56 atoms, 24 k-points, bands at 4 k-points): 23 s on 16 vCPUs (Intel Xeon).", "Our DFT code, r²SCAN DFPT Γ-point phonons, permittivity and Born charges with their ground state (56 atoms, 12 k-points, further k-points of its own for the field's response): 4.4 min on 16 vCPUs (Intel Xeon).", "pydefect, finite-size charge corrections, 21 runs: 2 to 8 s each on 4 vCPUs, summing to 61 s.", "Its runs, timed or not, include those on the perfect crystal, and the semilocal search for the defect's structures."]}}